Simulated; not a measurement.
{"series": "XPS lines: the dangling bonds of one stack, in a stack of SiO₂ on strained Si₀.₅Ge₀.₅(001)", "what_changes": "its site. The atom with the hole differs too, as each member says", "about": "These values are gathered from the members' own records, and the series may have further members that aren't given here. A pair of members is compared in the methods that have both. The methods disagree on it if two put it in opposite orders, each by more than any stated margin, and it's otherwise too close to tell if one is within that margin. Signs are counted likewise. A percentage is null where the mean size is within the margin. Agreement between methods doesn't show that they're right.", "quantities": [{"quantity": "the change that the defect makes in an atom's O 1s binding energy, in eV, with the defect in charge −1", "methods_and_checks": ["XPS binding energies by ΔSCF in VASP 6.6.1, with plane waves to 420 eV and PAW potentials, in the screened hybrid HSE06, the meta-GGA r²SCAN and the GGA PBEsol, each self-consistent. A binding energy is the total energy with one core electron taken from one atom, less the ground state's, with the atoms held. The valence electrons relax about the hole. The hole is spherical and has no spin, and the other core electrons are frozen, so there are no multiplets, spin–orbit splittings, satellites or widths. The structures were relaxed beforehand in our DFT code's HSE06. The runs have the one k-point (¼, ¼, ¼). The electron leaves the cell, and the hole's periodic images are removed by this study's own solution of Komsa and Pasquarello's model, with the layers' calculated optical permittivities. That leaves a lone hole at its nearest interface, with the thick layer on each side going on for ever, and with any layer of under 8.5 Å between them as it is. No layer has free carriers. The defect has the lowest form that a search found near its site, from starts that were built by rule or proposed by learned potentials. It's named as it was built, and its bonds show what it became. Only a few of the added and near atoms have a hole. Most near ones were picked for a bond to an added atom or for the largest change of their potential in our DFT code, so they aren't typical. Each charge has the spin that a search for lower electronic states found in our DFT code, and keeps it with the hole. Of the charges that stayed at the defect, those given are up to three that HSE06 has lowest as the Fermi level crosses the gap of Si₀.₅Ge₀.₅, with the one at its top, and the neutral one of a bare O vacancy. None under −4 was tried, and those over +4 only for some impurities and added protons. The defect's own images are removed by that model too, with static permittivities, and its cell is lined up with the clean stack at the far atoms. Each binding energy is calculated as a difference from the same line in a gas, and put on an absolute scale by the measured O 1s at 539.9 eV in H₂O (as given in Huang, J. Chem. Theory Comput., 20, 7990, 2024). A shift uses no measured value. The valence edge of Si₀.₅Ge₀.₅ is its bulk's, at the layer's middle in the clean stack, in each functional's own bands, and a crystal's includes spin–orbit coupling. Its distance from this cell's last filled level is our DFT code's, with r²SCAN's for PBEsol. A measurement from the Fermi level is higher by that level's height over the edge. Against measurements, this study's HSE06 values (r²SCAN's at metals) were off on average by 0.32 eV (28.4%) in 55 shifts of atoms at interfaces or defects (with the right sign in 50 of the 51 of 0.3 eV or more), 0.33 eV (12.1%) in 16 shifts between layers (with the right sign in 16 of the 16 of 0.3 eV or more) and 0.42 eV (42% of a typical shift of 1 eV) in 38 lines counted from another element's or from a metal's Fermi level. Our marks are 25% with nine right signs in ten for each of the first two groups, and 0.5 eV for the third. By those, the first misses. Without GeO₂'s values, whose miss led us to change Ge's PAW file, the first group was 0.29 eV (26.6%) off, and the first misses. 49 more measured values have no calculated one. A measured peak's assignment to a bonding is itself often inferred, and some were measured on another shell, as Ga's and Ge's 3d. Of the shifts in the first two groups, O's 12 were 0.50 eV (32.1%) off. As a test of the frozen core, HSE06's shifts between gas molecules were set against all-electron ΔSCF in PySCF: O 1s was, on average over 15 shifts, 0.02 eV (1%) off. Each value is one atom's, in one small model, and atoms of one bonding differ by a few tenths of an eV in a glass. The core is frozen but for the hole."], "members": [{"member": "a dangling bond on O, backed by one Si (built at H115), 5.5 Å into the amorphous SiO₂ from interface 1: O114, 0.0 Å from the defect's centre, with bonds to one Si", "HSE06": -5.25, "r²SCAN": -5.19, "PBEsol": -4.95}, {"member": "a dangling bond on Si, backed by two Si and one Ge (a centre of the Pb family) (built at H106), 0.7 Å into the Si₀.₅Ge₀.₅ from interface 1: O174, 3.1 Å from the defect's centre, with bonds to two Si", "HSE06": -0.67, "r²SCAN": -0.65, "PBEsol": -0.56}, {"member": "a dangling bond on Si, backed by two Si and one Ge (a model of the Pb1 centre) (built at H109), 0.7 Å into the Si₀.₅Ge₀.₅ from interface 1: O197, 3.2 Å from the defect's centre, with bonds to two Si", "HSE06": -0.72, "r²SCAN": -0.7, "PBEsol": -0.61}, {"member": "a dangling bond on Si, backed by two Si and one Ge (built at H110), 0.5 Å into the Si₀.₅Ge₀.₅ from interface 2: O185, 3.3 Å from the defect's centre, with bonds to two Si", "HSE06": -0.56, "r²SCAN": -0.53, "PBEsol": -0.45}], "agreement": {"margin": 0.1, "all methods": {"on_each_member's_sign": {"agree": 4, "disagree": 0}, "on_each_pair's_order": {"agree": 5, "disagree": 0, "too_close_to_tell": 1}}, "r²SCAN against HSE06": {"on_each_member's_sign": {"agree": 4, "disagree": 0}, "on_each_pair's_order": {"agree": 5, "disagree": 0, "too_close_to_tell": 1}, "mean_difference": 0.0325, "mean_absolute_difference_as_percent_of_the_mean_size": 1.8, "mean_absolute_difference_in_changes_between_members_as_percent_of_their_mean_size": 0.9}, "PBEsol against HSE06": {"on_each_member's_sign": {"agree": 4, "disagree": 0}, "on_each_pair's_order": {"agree": 5, "disagree": 0, "too_close_to_tell": 1}, "mean_difference": 0.157, "mean_absolute_difference_as_percent_of_the_mean_size": 8.7, "mean_absolute_difference_in_changes_between_members_as_percent_of_their_mean_size": 4.0}}}, {"quantity": "the change that the defect makes in an atom's Si 2p binding energy, in eV, with the defect in charge −1", "methods_and_checks": ["XPS binding energies by ΔSCF in VASP 6.6.1, with plane waves to 420 eV and PAW potentials, in the screened hybrid HSE06, the meta-GGA r²SCAN and the GGA PBEsol, each self-consistent. A binding energy is the total energy with one core electron taken from one atom, less the ground state's, with the atoms held. The valence electrons relax about the hole. The hole is spherical and has no spin, and the other core electrons are frozen, so there are no multiplets, spin–orbit splittings, satellites or widths. The structures were relaxed beforehand in our DFT code's HSE06. The runs have the one k-point (¼, ¼, ¼). The electron leaves the cell, and the hole's periodic images are removed by this study's own solution of Komsa and Pasquarello's model, with the layers' calculated optical permittivities. That leaves a lone hole at its nearest interface, with the thick layer on each side going on for ever, and with any layer of under 8.5 Å between them as it is. No layer has free carriers. The defect has the lowest form that a search found near its site, from starts that were built by rule or proposed by learned potentials. It's named as it was built, and its bonds show what it became. Only a few of the added and near atoms have a hole. Most near ones were picked for a bond to an added atom or for the largest change of their potential in our DFT code, so they aren't typical. Each charge has the spin that a search for lower electronic states found in our DFT code, and keeps it with the hole. Of the charges that stayed at the defect, those given are up to three that HSE06 has lowest as the Fermi level crosses the gap of Si₀.₅Ge₀.₅, with the one at its top, and the neutral one of a bare O vacancy. None under −4 was tried, and those over +4 only for some impurities and added protons. The defect's own images are removed by that model too, with static permittivities, and its cell is lined up with the clean stack at the far atoms. Each binding energy is calculated as a difference from the same line in a gas, and put on an absolute scale by the measured Si 2p at 107.3 eV in SiH₄ (as given in Ozaki, arXiv:1607.05544, 2016). A shift uses no measured value. The valence edge of Si₀.₅Ge₀.₅ is its bulk's, at the layer's middle in the clean stack, in each functional's own bands, and a crystal's includes spin–orbit coupling. Its distance from this cell's last filled level is our DFT code's, with r²SCAN's for PBEsol. A measurement from the Fermi level is higher by that level's height over the edge. Against measurements, this study's HSE06 values (r²SCAN's at metals) were off on average by 0.32 eV (28.4%) in 55 shifts of atoms at interfaces or defects (with the right sign in 50 of the 51 of 0.3 eV or more), 0.33 eV (12.1%) in 16 shifts between layers (with the right sign in 16 of the 16 of 0.3 eV or more) and 0.42 eV (42% of a typical shift of 1 eV) in 38 lines counted from another element's or from a metal's Fermi level. Our marks are 25% with nine right signs in ten for each of the first two groups, and 0.5 eV for the third. By those, the first misses. Without GeO₂'s values, whose miss led us to change Ge's PAW file, the first group was 0.29 eV (26.6%) off, and the first misses. 49 more measured values have no calculated one. A measured peak's assignment to a bonding is itself often inferred, and some were measured on another shell, as Ga's and Ge's 3d. Of the shifts in the first two groups, Si's 36 were 0.20 eV (10.8%) off. As a test of the frozen core, HSE06's shifts between gas molecules were set against all-electron ΔSCF in PySCF: Si 2p was, on average over 5 shifts, 0.26 eV (12%) too large. Each value is one atom's, in one small model, and atoms of one bonding differ by a few tenths of an eV in a glass. The core is frozen but for the hole."], "members": [{"member": "a dangling bond on O, backed by one Si (built at H115), 5.5 Å into the amorphous SiO₂ from interface 1: Si124, 1.5 Å from the defect's centre, with bonds to four O", "HSE06": -2.72, "r²SCAN": -2.69, "PBEsol": -2.59}, {"member": "a dangling bond on Si, backed by two Si and one Ge (a centre of the Pb family) (built at H106), 0.7 Å into the Si₀.₅Ge₀.₅ from interface 1: Si100, 0.0 Å from the defect's centre, with bonds to two Si and one Ge", "HSE06": -1.44, "r²SCAN": -1.42, "PBEsol": -1.2}, {"member": "a dangling bond on Si, backed by two Si and one Ge (a model of the Pb1 centre) (built at H109), 0.7 Å into the Si₀.₅Ge₀.₅ from interface 1: Si102, 0.0 Å from the defect's centre, with bonds to two Si and one Ge", "HSE06": -1.55, "r²SCAN": -1.53, "PBEsol": -1.29}, {"member": "a dangling bond on Si, backed by two Si and one Ge (built at H110), 0.5 Å into the Si₀.₅Ge₀.₅ from interface 2: Si7, 0.0 Å from the defect's centre, with bonds to two Si and one Ge", "HSE06": -1.47, "r²SCAN": -1.45, "PBEsol": -1.19}], "agreement": {"margin": 0.1, "all methods": {"on_each_member's_sign": {"agree": 4, "disagree": 0}, "on_each_pair's_order": {"agree": 3, "disagree": 0, "too_close_to_tell": 3}}, "r²SCAN against HSE06": {"on_each_member's_sign": {"agree": 4, "disagree": 0}, "on_each_pair's_order": {"agree": 4, "disagree": 0, "too_close_to_tell": 2}, "mean_difference": 0.0225, "mean_absolute_difference_as_percent_of_the_mean_size": 1.3, "mean_absolute_difference_in_changes_between_members_as_percent_of_their_mean_size": 0.8}, "PBEsol against HSE06": {"on_each_member's_sign": {"agree": 4, "disagree": 0}, "on_each_pair's_order": {"agree": 3, "disagree": 0, "too_close_to_tell": 3}, "mean_difference": 0.228, "mean_absolute_difference_as_percent_of_the_mean_size": 12.7, "mean_absolute_difference_in_changes_between_members_as_percent_of_their_mean_size": 12.0}}}, {"quantity": "the change that the defect makes in an atom's O 1s binding energy, in eV, with the defect in charge 0", "methods_and_checks": ["XPS binding energies by ΔSCF in VASP 6.6.1, with plane waves to 420 eV and PAW potentials, in the screened hybrid HSE06, the meta-GGA r²SCAN and the GGA PBEsol, each self-consistent. A binding energy is the total energy with one core electron taken from one atom, less the ground state's, with the atoms held. The valence electrons relax about the hole. The hole is spherical and has no spin, and the other core electrons are frozen, so there are no multiplets, spin–orbit splittings, satellites or widths. The structures were relaxed beforehand in our DFT code's HSE06. The runs have the one k-point (¼, ¼, ¼). The electron leaves the cell, and the hole's periodic images are removed by this study's own solution of Komsa and Pasquarello's model, with the layers' calculated optical permittivities. That leaves a lone hole at its nearest interface, with the thick layer on each side going on for ever, and with any layer of under 8.5 Å between them as it is. No layer has free carriers. The defect has the lowest form that a search found near its site, from starts that were built by rule or proposed by learned potentials. It's named as it was built, and its bonds show what it became. Only a few of the added and near atoms have a hole. Most near ones were picked for a bond to an added atom or for the largest change of their potential in our DFT code, so they aren't typical. Each charge has the spin that a search for lower electronic states found in our DFT code, and keeps it with the hole. Of the charges that stayed at the defect, those given are up to three that HSE06 has lowest as the Fermi level crosses the gap of Si₀.₅Ge₀.₅, with the one at its top, and the neutral one of a bare O vacancy. None under −4 was tried, and those over +4 only for some impurities and added protons. The defect's own images are removed by that model too, with static permittivities, and its cell is lined up with the clean stack at the far atoms. Each binding energy is calculated as a difference from the same line in a gas, and put on an absolute scale by the measured O 1s at 539.9 eV in H₂O (as given in Huang, J. Chem. Theory Comput., 20, 7990, 2024). A shift uses no measured value. The valence edge of Si₀.₅Ge₀.₅ is its bulk's, at the layer's middle in the clean stack, in each functional's own bands, and a crystal's includes spin–orbit coupling. Its distance from this cell's last filled level is our DFT code's, with r²SCAN's for PBEsol. A measurement from the Fermi level is higher by that level's height over the edge. Against measurements, this study's HSE06 values (r²SCAN's at metals) were off on average by 0.32 eV (28.4%) in 55 shifts of atoms at interfaces or defects (with the right sign in 50 of the 51 of 0.3 eV or more), 0.33 eV (12.1%) in 16 shifts between layers (with the right sign in 16 of the 16 of 0.3 eV or more) and 0.42 eV (42% of a typical shift of 1 eV) in 38 lines counted from another element's or from a metal's Fermi level. Our marks are 25% with nine right signs in ten for each of the first two groups, and 0.5 eV for the third. By those, the first misses. Without GeO₂'s values, whose miss led us to change Ge's PAW file, the first group was 0.29 eV (26.6%) off, and the first misses. 49 more measured values have no calculated one. A measured peak's assignment to a bonding is itself often inferred, and some were measured on another shell, as Ga's and Ge's 3d. Of the shifts in the first two groups, O's 12 were 0.50 eV (32.1%) off. As a test of the frozen core, HSE06's shifts between gas molecules were set against all-electron ΔSCF in PySCF: O 1s was, on average over 15 shifts, 0.02 eV (1%) off. Each value is one atom's, in one small model, and atoms of one bonding differ by a few tenths of an eV in a glass. The core is frozen but for the hole."], "members": [{"member": "a dangling bond on Si, backed by one Ge, one O and one Si (built at H111), 0.7 Å into the Si₀.₅Ge₀.₅ from interface 2: O154, 1.6 Å from the defect's centre, with bonds to two Si", "HSE06": -0.05, "r²SCAN": -0.05, "PBEsol": -0.05}, {"member": "a dangling bond on Si, backed by three O (built at H113), 3.2 Å into the amorphous SiO₂ from interface 2: O160, 3.2 Å from the defect's centre, with bonds to two Si", "HSE06": -0.01, "r²SCAN": -0.01, "PBEsol": -0.02}, {"member": "a dangling bond on Si, backed by two Si and one Ge (a centre of the Pb family) (built at H106), 0.9 Å into the Si₀.₅Ge₀.₅ from interface 1: O174, 3.1 Å from the defect's centre, with bonds to two Si", "HSE06": -0.03, "r²SCAN": -0.07}, {"member": "a dangling bond on Si, backed by two Si and one Ge (a model of the Pb1 centre) (built at H109), 1.0 Å into the Si₀.₅Ge₀.₅ from interface 1: O197, 3.3 Å from the defect's centre, with bonds to two Si", "HSE06": -0.05, "r²SCAN": -0.06}, {"member": "a dangling bond on Si, backed by two Si and one Ge (built at H110), 0.8 Å into the Si₀.₅Ge₀.₅ from interface 2: O185, 3.4 Å from the defect's centre, with bonds to two Si", "HSE06": -0.01, "r²SCAN": -0.02, "PBEsol": -0.07}], "agreement": {"margin": 0.1, "all methods": {"on_each_member's_sign": {"agree": 0, "disagree": 0, "too_close_to_tell": 5}, "on_each_pair's_order": {"agree": 0, "disagree": 0, "too_close_to_tell": 10}}, "r²SCAN against HSE06": {"on_each_member's_sign": {"agree": 0, "disagree": 0, "too_close_to_tell": 5}, "on_each_pair's_order": {"agree": 0, "disagree": 0, "too_close_to_tell": 10}, "mean_difference": -0.012, "mean_absolute_difference_as_percent_of_the_mean_size": null, "mean_absolute_difference_in_changes_between_members_as_percent_of_their_mean_size": null}, "PBEsol against HSE06": {"on_each_member's_sign": {"agree": 0, "disagree": 0, "too_close_to_tell": 3}, "on_each_pair's_order": {"agree": 0, "disagree": 0, "too_close_to_tell": 3}, "mean_difference": -0.0233, "mean_absolute_difference_as_percent_of_the_mean_size": null, "mean_absolute_difference_in_changes_between_members_as_percent_of_their_mean_size": null}}}]}